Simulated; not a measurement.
{"formula": "C8H5ClN4", "space_group": "P-1", "property": "relaxed structure and formation energy", "method": {"name": "r²SCAN+rVV10", "program": "dft", "known_error": "On molecular and organic crystals with hydrogen in our tests, none with a Hubbard U, it put 14 formation energies 0.1 eV per atom below their measured enthalpies, and made volumes 5% too small, on average. Its competing phases and elements may have used any of our builds. Put on one zero, their energies agreed within 0.13 meV per atom in nine of ten, but about one magnetic run in fifty ended in another state."}, "notes": ["The hull is built from a list of measured and predicted phases of these elements, in the same method. Most of those were relaxed by a learned potential and then loosely by DFT, which in a few left the potential's cell as it was.", "The formation energy leaves out zero-point energy, which matters with so much hydrogen.", "The cohesive energy is relative to free atoms, and not to free molecules.", "An organic compound can lie far above the hull and still keep, since its bonds change only over high barriers.", "The groups are judged by their atoms' distances, and leave out bonds to metals.", "A label such as C1 counts that element's sites, in the structure's order.", "The formation energy is relative to graphite, H₂ molecules, N₂ molecules and Cl₂ molecules.", "Our list of phases has no other structure of this formula, so none was compared.", "In a crystal of molecules, the gap in r²SCAN+rVV10 was typically 35 to 45% narrower than by G₀W₀ in our tests."], "structure": {"cell": {"a": 3.658, "b": 9.909, "c": 11.19, "alpha": 103.35, "beta": 92.91, "gamma": 97.14}, "sites": [["C", "2i", 0.0322, 0.3094, 0.2514], ["C", "2i", 0.0396, 0.2598, 0.5614], ["C", "2i", 0.0445, 0.7639, 0.5725], ["C", "2i", 0.0997, 0.8368, 0.3735], ["C", "2i", 0.1815, 0.8124, 0.8163], ["C", "2i", 0.1972, 0.2997, 0.8018], ["C", "2i", 0.2638, 0.3795, 0.6306], ["C", "2i", 0.3259, 0.9067, 0.7508], ["H", "2i", 0.1525, 0.39, 0.208], ["H", "2i", 0.2336, 0.832, 0.9153], ["H", "2i", 0.2795, 0.9324, 0.4191], ["H", "2i", 0.3837, 0.4606, 0.5879], ["H", "2i", 0.502, 1.0037, 0.7957], ["N", "2i", 0.0239, 0.8168, 0.2524], ["N", "2i", 0.1034, 0.3346, 0.3732], ["N", "2i", 0.2604, 0.8831, 0.629], ["N", "2i", 0.3458, 0.4001, 0.7517], ["Cl", "2i", 0.3123, 0.322, 0.9576]], "relaxed_in": "r²SCAN+rVV10", "before_relaxation": {"source": "a measured one from the Crystallography Open Database", "space_group": "P-1", "cell": {"a": 3.755, "b": 10.098, "c": 11.314, "alpha": 101.53, "beta": 93.71, "gamma": 98.91}, "sites": [["C", "2i", 0.0276, 0.312, 0.2527], ["C", "2i", 0.0393, 0.2595, 0.5598], ["C", "2i", 0.0464, 0.7633, 0.5732], ["C", "2i", 0.0995, 0.8367, 0.3748], ["C", "2i", 0.1875, 0.8076, 0.8131], ["C", "2i", 0.1942, 0.2979, 0.7972], ["C", "2i", 0.2612, 0.3768, 0.6269], ["C", "2i", 0.3288, 0.9011, 0.7479], ["H", "2i", 0.132, 0.385, 0.212], ["H", "2i", 0.217, 0.822, 0.9], ["H", "2i", 0.263, 0.92, 0.415], ["H", "2i", 0.353, 0.447, 0.592], ["H", "2i", 0.467, 0.987, 0.788], ["N", "2i", 0.0255, 0.818, 0.255], ["N", "2i", 0.1024, 0.3355, 0.373], ["N", "2i", 0.2614, 0.8808, 0.6277], ["N", "2i", 0.3432, 0.3976, 0.7468], ["Cl", "2i", 0.3033, 0.3206, 0.9514]]}}, "values": {"formation_energy_eV_per_atom": 0.046, "energy_above_hull_meV_per_atom": 319, "cohesive_energy_eV_per_atom": 5.17, "band_gap_eV": 2.92, "gap_is_direct": false, "least_direct_gap_eV": 2.95, "density_g_per_cm3": 1.64, "volume_Å3_per_atom": 10.84, "magnetic_order": "none", "covalent_groups_of_non_metals_per_formula_unit": {"C8H5ClN4": 1}, "dimensions_of_bonding": 0, "is_polar": false, "nearest_neighbours_Å": {"C–H": 1.08, "C–N": 1.32, "C–C": 1.39, "C–Cl": 1.73}, "neighbours": {"C1, C4, C7 and C8": "1 H at 1.08 to 1.09 Å, 1 N at 1.33 to 1.34 Å and 1 C at 1.39 to 1.40 Å (N–C–C 122°)", "C2": "3 C (1 at 1.39, 1 at 1.40 and 1 at 1.47 Å)", "C3": "2 N at 1.34 Å and 1 C at 1.47 Å", "C5": "1 H at 1.08 Å and 2 C at 1.39 Å (C–C–C 117°)", "C6": "2 N at 1.32 Å (128° apart) and 1 Cl at 1.73 Å", "H1, H2, H3, H4 and H5": "1 C at 1.08 to 1.09 Å", "N1, N2, N3 and N4": "2 C at 1.32 to 1.34 Å (115 to 117° apart)", "Cl": "1 C at 1.73 Å"}, "lowest_mixture_of_other_formulas": [{"formula": "C", "share_of_atoms": 0.417}, {"formula": "NH4Cl", "space_group": "P-43m", "share_of_atoms": 0.333, "formation_energy_eV_per_atom": -0.706, "structure_is_from": "the Materials Project"}, {"formula": "C3H6N6", "space_group": "P2_1/c", "share_of_atoms": 0.139, "formation_energy_eV_per_atom": -0.23}, {"formula": "N2", "space_group": "P4_2/mnm", "share_of_atoms": 0.111, "formation_energy_eV_per_atom": -0.047, "structure_is_from": "the Materials Project"}], "energy_above_that_mixture_meV_per_atom": 319}, "measured": ["Measured at 187 K: a = 3.755 Å, b = 10.098 Å, c = 11.314 Å, α = 101.53°, β = 93.71° and γ = 98.91° (The Journal of Physical Chemistry C, 2019; COD 1556715). The relaxed volume is 5.6% smaller. In the measured cell, the relaxed fractional coordinates put every atom but H within 0.08 Å of its measured place, and every H within 0.20 Å. A measured place of H is often rough, above all where it was found with X-rays, which hardly see H and put it too near the atom that it is bonded to.", "Measured: volume 11.48 Å³/atom (187 K, diffraction)."], "notes_on_the_results": {"notes": ["DFT reaches this structure both by itself and after a learned potential has taken the relaxation's first steps. No distortion of lower symmetry was looked for, except any that an order of spins or orbitals brings, so the crystal may be unstable against one.", "Its volume ends 6% smaller than in the measured structure from which it began. The calculation leaves out thermal and zero-point expansion.", "The strongest bonds, judged by their lengths, form separate C₈H₅N₄Cl groups, and the shortest contact between those is H–H at 2.39 Å. Between atoms other than H it is C–N at 3.17 Å.", "No moments survive from a start with parallel spins.", "The band gap is indirect, from Γ to the zone-boundary point k = (0.5, 0, 0). The least direct gap lies at Γ. Here k is in the reciprocal axes of the conventional cell."]}, "run_times": {"relaxation_and_ground_state": ["The learned potential PET-MAD, first guess at the structure, which DFT may not use (36 atoms): 33 s on 4 vCPUs (AMD EPYC).", "r²SCAN+rVV10 single point, 2 runs (36 atoms, spin-polarised): 6 s (24 k-points) and 21 s (20 k-points) on 16 vCPUs.", "r²SCAN+rVV10 relaxation, 5 runs (36 atoms): from 5 s (24 k-points, 2 steps) to 25 s (20 k-points, 14 steps) on 16 vCPUs, summing to 73 s.", "r²SCAN+rVV10 single point with band energies, 2 runs (36 atoms, 24 k-points): 7 s (bands at 29 k-points) and 21 s (bands at 103 k-points) on 16 vCPUs.", "Together these used 36 vCPU-minutes."]}}